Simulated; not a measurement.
{"formula": "Hf3Ti3CoTe2", "space_group": "P-62m", "property": "plasma frequency and Fermi velocity", "method": {"name": "r²SCAN", "program": "The DFT code and BoltzTraP2 26.3.1", "known_error": "In our tests on 28 metals, its plasma frequencies missed the measured ones by 13% in the median and were mostly too high, most of all in the magnets Fe and FeSn, at 1.7 and 2.6 times the measured."}, "notes": ["BoltzTraP2 interpolated the bands from 298 irreducible k-points. The sums over the Fermi surface are at 300 K, without spin–orbit coupling. The plasma frequency is Drude's, unscreened. All electrons are taken to have one mean free path λ, which isn't calculated. Correlations that make electrons heavier are left out.", "These are the figures of the magnetic order that is given, and can change much with that order."], "caution": "The crystal's structure or ground state is in some doubt; see the notes after the results.", "structure": {"cell": {"a": 7.375, "c": 3.578}, "sites": [["Hf", "3f", 0.3936, 0, 0], ["Ti", "3g", 0.7691, 0, 0.5], ["Co", "1a", 0, 0, 0], ["Te", "2d", "1/3", "2/3", 0.5]], "relaxed_in": "r²SCAN", "starting_structure": "a calculated one from the Open Quantum Materials Database"}, "values": {"plasma_frequency_eV": 2.41, "rms_fermi_velocity_1e5_m_per_s": 2.74, "resistivity_times_mean_free_path_1e-16_ohm_m2": 24.4, "lowest_plasma_frequency_eV": 1.25, "highest_plasma_frequency_eV": 3.78, "resistivity_times_mean_free_path_along_best_axis_1e-16_ohm_m2": 10.2, "resistivity_times_mean_free_path_along_worst_axis_1e-16_ohm_m2": 80.1}, "ground_state": {"method": "r²SCAN", "program": "dft", "energy_above_hull_meV_per_atom": 24, "magnetic_order": "antiferromagnetic", "kind_of_order_is_decided_in_this_method": false}, "notes_on_the_results": {"notes": ["The plasma frequency is 1.25 eV in the ab plane and 3.78 along c, with a root mean square of 2.41. On their own k-mesh, these sums have 0.55 states per eV and atom at the Fermi level.", "The resistivity times λ is 80.1 × 10⁻¹⁶ Ω m² in the ab plane and 10.2 along c, with a harmonic mean of 24.4.", "The remaining notes are on the crystal's structure and ground state.", "The magnetic order is undecided, since the lowest states are too close to rank with confidence. DFT often gives a metal weak moments that the real one lacks, so this one's may not be real."]}, "run_times": {"this_property": ["r²SCAN single point with band energies, 5 runs (18 atoms, 512 k-points, spin-polarised): from 2.4 min (bands at 48 k-points) to 5.8 min (bands at 320 k-points) on 16 vCPUs (AMD EPYC), summing to 22 min.", "BoltzTraP2, band interpolation and Boltzmann transport, 3 runs (18 atoms, 24 bands): from 6 s (48 irreducible k-points) to 8 s (298 irreducible k-points) on 4 vCPUs (AMD EPYC), summing to 20 s.", "Together these used 5.8 vCPU-hours."]}}